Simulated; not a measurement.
{"material": "amorphous Ge₃₄As₃₃Se₃₃", "family": "selector and phase-change alloys", "design": {"base": "Ge", "second": "Se", "second_percent": 33, "third": "As", "third_percent": 33, "fourth": null, "fourth_percent": 0}, "nominal_atomic_percent": {"As": 33.0, "Ge": 34.0, "Se": 33.0}, "method": "One cell of this glass, which learned potentials quenched from the melt and DFT then relaxed. One cell's values scatter about the glass's. The melts were cooled under a load, which was chosen to bring six trial glasses near their measured densities. So fast a quench leaves more disorder than a real glass has, and the composition may really crystallise or unmix. VASP then calculated the cells in r²SCAN+rVV10 at one k-point, without spin. A cell counts as relaxed if no force is over 0.15 eV/Å. A learned potential proposes how the ions follow a strain or a field, and directions in which it slides are pinned. That can leave one cell's modulus a fifth too high. The moduli are Voigt's averages, an upper bound. Neighbours are counted within 0.4 Å of the sum of their covalent radii but not across four-membered rings, and their means are over the atoms. The mean bond length averages each kind of bond's median. The formation energy is from the elements' crystals and molecules, whose runs had their own cutoff and k-meshes, with no correction. The electrons' responses are plain r²SCAN's. The spectrum is of independent electrons on a finer mesh, with the empty bands raised by HSE06's shift. Tauc's line is fitted where α is 100,000 to 400,000 per cm. The index is at 1550 nm, from that spectrum alone. The index leaves out the defects' absorption, below the Tauc gap or under 0.25 eV in r²SCAN. A nearly gapless cell's index can be a fifth from the others'.", "check_against_measurements": {"summary": "Against measurements on chalcogenide films and glasses, this method's mean error, and its root-mean-square error in a change, were: density 3% low and 4% (32 cases, and 1 with no value); Young's modulus 14% low and 20% (32 cases); index 7% high and 11% (18 cases); dielectric constant κ 4% high and 24% (8 cases, and 2 with no value); Tauc gap 22% low and 29% (27 cases). Over amorphous materials of all sorts, they were 1% high and 2% for 50 bond lengths, and 1% high and 13% for 53 coordination numbers. Between like materials the Tauc gap did no better than predicting no change. There were too few cases to judge dielectric constant κ. No formation energy or thermal conductivity was compared.", "properties": {"density": {"bar": "met", "least_change_taken_as_resolved": "10%"}, "Young's modulus": {"bar": "missed, with an error in a change of 20%, against a bar of 13% and 44% for predicting no change", "least_change_taken_as_resolved": "22%"}, "refractive index": {"bar": "missed, with an error in a change of 11%, against a bar of 3.5% and 22% for predicting no change", "least_change_taken_as_resolved": "13%"}, "mean bond length": {"bar": "missed, with an error in a change of 2.7% among films, against a bar of 2% and 22% for predicting no change", "least_change_taken_as_resolved": "4%"}, "mean coordination number": {"bar": "missed, with an error in a change of 13% (15% among films), against a bar of 10% and 69% for predicting no change", "least_change_taken_as_resolved": "17%"}}, "failed": {"Tauc gap, between like materials": "an error in a change of 29%, against a bar of 9% and 24% for predicting no change"}}, "atoms_in_the_cell": {"As": 32, "Ge": 33, "Se": 32}, "density_g_per_cm3": 4.694, "youngs_modulus_gpa": 29.776, "mean_coordination": 3.031, "mean_bond_length_angstrom": 2.453, "formation_energy_ev_per_atom": -0.044, "static_dielectric_constant": 14.847, "refractive_index": 3.63, "tauc_gap_ev": 0.83, "bulk_modulus_gpa": 21.584, "shear_modulus_gpa": 11.722, "electronic_dielectric_constant": 10.698, "hse06_gap_between_levels_at_gamma_ev": 0.884, "failures": [], "structure_from_the_learned_potential": {"cubic_cell_side_angstrom": 13.611, "positions_angstrom": {"As": [[11.974, 1.408, 11.248], [7.919, 2.625, 7.001], [3.441, 10.588, 6.491], [2.951, 12.924, 7.206], [10.743, 7.927, 8.641], [9.329, 1.414, 8.629], [4.273, 11.792, 2.432], [6.508, 0.54, 6.919], [1.759, 13.115, 11.244], [12.924, 13.341, 0.633], [5.824, 10.995, 6.454], [4.885, 0.078, 8.687], [0.393, 5.508, 7.978], [1.655, 7.633, 0.111], [3.17, 2.673, 7.443], [6.939, 7.237, 0.361], [10.299, 13.491, 5.264], [1.016, 7.898, 7.67], [13.565, 5.281, 10.436], [1.799, 1.836, 12.146], [3.469, 6.281, 1.262], [3.982, 10.391, 10.306], [9.695, 11.994, 3.336], [13.21, 1.95, 13.295], [7.549, 5.585, 9.818], [7.903, 1.561, 10.658], [3.212, 0.146, 4.868], [6.034, 3.957, 8.709], [1.127, 11.892, 13.245], [4.99, 6.112, 12.863], [11.274, 4.307, 10.519], [3.811, 10.07, 0.726]], "Ge": [[0.669, 8.384, 2.24], [11.328, 2.919, 8.534], [9.905, 5.625, 8.9], [7.61, 6.326, 3.492], [7.872, 3.923, 11.621], [3.172, 6.916, 11.058], [5.679, 5.152, 6.546], [0.293, 11.984, 4.178], [12.487, 7.496, 10.388], [13.378, 5.977, 13.23], [2.056, 2.261, 5.33], [5.042, 8.17, 1.656], [8.094, 2.949, 1.387], [2.585, 13.091, 1.204], [8.069, 10.933, 9.75], [7.423, 12.522, 0.853], [13.159, 1.519, 7.698], [12.404, 6.973, 2.984], [2.611, 10.87, 4.136], [2.731, 5.03, 7.867], [5.31, 1.354, 4.93], [5.248, 10.714, 12.423], [9.64, 11.81, 11.481], [9.751, 0.608, 11.947], [12.37, 7.889, 6.732], [7.417, 9.261, 5.512], [5.752, 11.382, 8.883], [7.223, 9.22, 12.55], [8.802, 12.985, 7.119], [8.779, 1.752, 4.658], [11.211, 10.093, 3.674], [4.948, 3.792, 4.603], [13.005, 12.939, 10.494]], "Se": [[7.759, 10.657, 3.47], [3.851, 4.729, 9.976], [4.686, 8.2, 9.718], [5.711, 7.999, 3.988], [6.083, 12.918, 12.394], [3.354, 1.529, 0.31], [0.707, 8.927, 9.803], [9.366, 10.784, 7.756], [9.009, 10.62, 13.51], [11.699, 7.695, 12.598], [6.043, 4.565, 2.696], [2.258, 8.462, 3.947], [9.357, 4.437, 13.36], [10.302, 8.107, 2.829], [9.352, 0.617, 0.641], [7.738, 6.084, 5.995], [5.681, 3.782, 12.673], [9.764, 3.357, 3.287], [10.4, 4.371, 6.896], [8.167, 8.672, 10.444], [3.894, 6.682, 6.658], [13.315, 2.054, 5.407], [1.42, 2.17, 8.998], [6.969, 0.715, 3.385], [13.115, 10.549, 2.192], [12.459, 5.041, 1.696], [0.752, 0.31, 2.564], [11.858, 10.965, 11.214], [2.674, 4.0, 3.888], [12.696, 6.114, 5.167], [12.687, 12.853, 8.114], [12.209, 10.085, 5.825]]}}, "structure_relaxed_by_dft": {"cubic_cell_side_angstrom": 13.733, "positions_angstrom": {"As": [[12.102, 1.426, 11.37], [7.854, 2.477, 7.098], [3.528, 10.69, 6.538], [2.978, 13.045, 7.208], [10.854, 7.957, 8.773], [9.312, 1.285, 8.741], [4.378, 11.898, 2.461], [6.428, 0.464, 6.781], [1.778, 13.19, 11.359], [13.087, 13.383, 0.647], [5.955, 11.013, 6.546], [4.926, 0.092, 8.661], [0.414, 5.469, 7.853], [1.618, 7.726, 0.112], [3.132, 2.697, 7.603], [7.032, 7.355, 0.445], [10.254, 13.577, 5.498], [0.954, 7.888, 7.557], [13.688, 5.212, 10.263], [1.794, 1.808, 12.251], [3.528, 6.399, 1.219], [4.169, 10.502, 10.396], [9.793, 12.205, 3.46], [13.336, 1.898, 13.439], [7.64, 5.593, 9.804], [7.961, 1.618, 10.799], [3.145, 0.256, 4.897], [6.317, 3.868, 8.619], [1.19, 11.965, 13.384], [5.116, 6.261, 12.963], [11.392, 4.303, 10.512], [3.889, 10.205, 0.739]], "Ge": [[0.636, 8.46, 2.261], [11.257, 2.848, 8.561], [10.016, 5.645, 8.915], [7.583, 6.478, 3.483], [7.979, 4.008, 11.709], [3.272, 7.122, 11.132], [5.752, 5.177, 6.551], [0.357, 12.06, 4.222], [12.674, 7.454, 10.422], [13.622, 5.855, 13.363], [1.984, 2.357, 5.47], [5.097, 8.284, 1.693], [8.206, 3.044, 1.406], [2.666, 13.206, 1.211], [8.275, 10.883, 9.781], [7.551, 12.726, 0.867], [13.18, 1.497, 7.812], [12.416, 7.116, 2.995], [2.685, 10.947, 4.154], [2.777, 5.084, 8.074], [5.229, 1.536, 4.966], [5.382, 10.846, 12.557], [9.737, 11.919, 11.564], [9.844, 0.618, 12.037], [12.368, 7.96, 6.786], [7.616, 9.33, 5.517], [5.942, 11.521, 8.949], [7.346, 9.343, 12.744], [8.641, 12.792, 7.267], [8.804, 1.706, 4.678], [11.273, 10.242, 3.757], [4.852, 3.937, 4.586], [13.125, 13.056, 10.633]], "Se": [[7.786, 10.963, 3.585], [3.787, 4.879, 10.212], [4.879, 8.315, 9.788], [5.726, 8.169, 4.045], [6.231, 13.058, 12.491], [3.385, 1.531, 0.273], [0.8, 8.844, 9.752], [9.694, 10.691, 7.874], [9.125, 10.811, 13.669], [11.985, 7.669, 12.655], [6.044, 4.666, 2.705], [2.258, 8.551, 3.978], [9.498, 4.509, 13.443], [10.311, 8.309, 2.842], [9.466, 0.687, 0.624], [7.792, 6.145, 5.945], [5.809, 3.898, 12.825], [9.914, 3.268, 3.328], [10.4, 4.36, 6.939], [8.387, 8.677, 10.729], [3.966, 6.717, 6.827], [13.369, 2.013, 5.512], [1.333, 2.184, 9.097], [6.896, 0.914, 3.366], [13.214, 10.659, 2.284], [12.484, 5.156, 1.738], [0.79, 0.265, 2.586], [12.013, 11.106, 11.475], [2.514, 4.157, 4.028], [12.4, 6.211, 5.175], [12.815, 12.922, 8.256], [12.334, 10.186, 5.889]]}}, "run_times": ["melt and quench on a learned NEP in LAMMPS, and an anneal on PET-MAD-S 1.6, 6 runs (97 to 103 atoms): 1,779 to 1,918 s each on 4 vCPUs (AMD EPYC).", "r²SCAN+rVV10 relaxation in VASP, 6 runs (97 to 103 atoms): 449 to 1,033 s each on 16 vCPUs (AMD EPYC, Intel Xeon).", "r²SCAN response to a field in VASP, 3 runs (97 to 103 atoms): 2,469 to 2,919 s each on 16 vCPUs (AMD EPYC).", "r²SCAN+rVV10 force constants in VASP, 3 runs (97 to 103 atoms): 417 to 787 s each on 16 vCPUs (AMD EPYC, Intel Xeon).", "r²SCAN+rVV10 elastic constants in VASP, 6 runs (97 to 103 atoms): 646 to 1,261 s each on 16 vCPUs (AMD EPYC, Intel Xeon).", "HSE06 levels in VASP, 4 runs (97 to 103 atoms): 203 to 239 s each on 16 vCPUs (AMD EPYC).", "r²SCAN optical spectrum in VASP, 4 runs (97 to 103 atoms): 373 to 829 s each on 16 vCPUs (AMD EPYC, Intel Xeon).", "r²SCAN response to a field in VASP, with no result: 7,789 s on 16 vCPUs (AMD EPYC)."]}